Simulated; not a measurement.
{"material": "amorphous Hf₀.₇Y₀.₃O₁.₈₅ on GaN", "family": "amorphous insulators on GaN and silicon carbide", "design": {"channel": "GaN", "host": "Hf", "guest": "Y", "share": 0.3, "nitrogen": 0}, "what": "one periodic stack of amorphous Hf₀.₇Y₀.₃O₁.₈₅ and GaN(0001), with two interfaces", "formula": "Ga120Hf28Y12H18N120O83", "method": "Quenched from the melt with the learned potential PET-MAD, and partly relaxed in r²SCAN with the channel's inner planes held. The barriers use this stack's line-up, HSE06 edges for the channel, and dielectric-dependent PBE0 edges for the vibrating glass. The channel is two mirrored halves, whose backs are capped with hydrogen and face each other across a gap.", "check_against_measurements": {"summary": "Barriers for holes were compared with 18 photoemission values from three groups, mostly of simple oxides on GaN. A change of insulator within one group's values was 0.63 eV off, against 1.03 eV for predicting no change, but among the metal oxides alone it was hardly better than predicting no change. Barriers for electrons failed the same check (1.6 eV off, no better than no change), and oxynitrides, the interface's own dipole and the other properties are unchecked.", "properties": {"barrier for holes": {"bar": "missed, with an error in a change of 0.63 eV, where 0.5 was allowed and predicting no change gives 1.03", "least_change_taken_as_resolved": "0.65 eV"}}, "failed": {"barrier for electrons": "an error in a change of 1.63 eV, against a bar of 0.50 and 1.60 for predicting no change"}}, "known_limit": "Against 12 measured cases on GaN and SiC, ten of this method's conduction edges were within about 0.8 eV, as often high as low. MgO's was about 3 eV too low, and that of an oxide of Al and Ti 1.5 eV too high. So a change in the barrier for electrons between insulators was no better than predicting none.", "caveats": ["By our own rule, a cell is partly crystallised if its cations' strongest Bragg peak is over half a perfect crystal's. Glassy ones have 0.15 to 0.4 of it, and some lie between.", "The hybrid's gaps of these glasses can miss those of real films by about 2 eV either way. Silica's is 9.9 eV against a measured 8.9 (Afanas'ev and Stesmans, 2000), and MgO's barriers on GaN are 2.3 eV for holes and 0.1 for electrons, against a measured 1.2 and 2.8 (Supardan and colleagues, 2019)."], "against_photoemission": "This very pair wasn't compared. In the check's HfO₂ on GaN, the barrier for holes is 0.31 eV above the median of 2 series of measurements (whose values span 1.3 eV). This design may miss by another amount.", "quench_ps": 13.8, "partly_crystallised": false, "strongest_bragg_peak_of_the_cations": 0.405, "barriers_ev": {"electrons": 1.443, "holes": 1.588}, "r2scan_gap_at_one_k_point_ev": 2.36, "largest_force_left_ev_angstrom": 0.057, "structure_from_learned_potential": {"lattice_angstrom": [[9.567, 5.524, 0.0], [-9.567, 5.524, 0.0], [0.0, 0.0, 47.348]], "sites_fractional": [["Ga", 0.0017, 0.4975, 0.5929], ["Ga", 0.1745, 0.8358, 0.5943], ["Ga", 0.0017, 0.9988, 0.5859], ["Ga", 0.1628, 0.3296, 0.5922], ["Ga", 0.3315, 0.6606, 0.5928], ["Ga", 0.3325, 0.1662, 0.5936], ["Ga", 0.4975, 0.495, 0.5928], ["Ga", 0.6669, 0.829, 0.594], ["Ga", 0.5005, 0.0011, 0.5924], ["Ga", 0.6683, 0.3322, 0.5928], ["Ga", 0.8329, 0.6643, 0.5931], ["Ga", 0.8356, 0.1666, 0.5924], ["N", 0.1672, 0.6654, 0.5794], ["N", 0.3346, 0.001, 0.5788], ["N", 0.1672, 0.1645, 0.5781], ["N", 0.3335, 0.4959, 0.5786], ["N", 0.5017, 0.8322, 0.5801], ["N", 0.5022, 0.3324, 0.5793], ["N", 0.6664, 0.6639, 0.5796], ["N", 0.8321, 0.9962, 0.5796], ["N", 0.6677, 0.1657, 0.5788], ["N", 0.8341, 0.4997, 0.5794], ["N", 0.0013, 0.8304, 0.5796], ["N", 0.9988, 0.3323, 0.5779], ["Ga", 0.1668, 0.6663, 0.5383], ["Ga", 0.3334, 0.0002, 0.5381], ["Ga", 0.1688, 0.1683, 0.5369], ["Ga", 0.3337, 0.4998, 0.5378], ["Ga", 0.4999, 0.8331, 0.5384], ["Ga", 0.5006, 0.3334, 0.5381], ["Ga", 0.6663, 0.6661, 0.5382], ["Ga", 0.8314, 0.9995, 0.5373], ["Ga", 0.6664, 0.1667, 0.5378], ["Ga", 0.8334, 0.4995, 0.5381], ["Ga", 0.0005, 0.8311, 0.5375], ["Ga", 0.0, 0.3337, 0.5376], ["N", 0.0, 0.5, 0.5242], ["N", 0.1667, 0.8333, 0.5242], ["N", 0.0, 0.0, 0.5242], ["N", 0.1667, 0.3333, 0.5242], ["N", 0.3333, 0.6667, 0.5242], ["N", 0.3333, 0.1667, 0.5242], ["N", 0.5, 0.5, 0.5242], ["N", 0.6667, 0.8333, 0.5242], ["N", 0.5, 0.0, 0.5242], ["N", 0.6667, 0.3333, 0.5242], ["N", 0.8333, 0.6667, 0.5242], ["N", 0.8333, 0.1667, 0.5242], ["Ga", 0.0, 0.5, 0.4829], ["Ga", 0.1667, 0.8333, 0.4829], ["Ga", 0.0, 0.0, 0.4829], ["Ga", 0.1667, 0.3333, 0.4829], ["Ga", 0.3333, 0.6667, 0.4829], ["Ga", 0.3333, 0.1667, 0.4829], ["Ga", 0.5, 0.5, 0.4829], ["Ga", 0.6667, 0.8333, 0.4829], ["Ga", 0.5, 0.0, 0.4829], ["Ga", 0.6667, 0.3333, 0.4829], ["Ga", 0.8333, 0.6667, 0.4829], ["Ga", 0.8333, 0.1667, 0.4829], ["N", 0.1667, 0.6667, 0.4694], ["N", 0.3333, 1.0, 0.4694], ["N", 0.1667, 0.1667, 0.4694], ["N", 0.3333, 0.5, 0.4694], ["N", 0.5, 0.8333, 0.4694], ["N", 0.5, 0.3333, 0.4694], ["N", 0.6667, 0.6667, 0.4694], ["N", 0.8333, 1.0, 0.4694], ["N", 0.6667, 0.1667, 0.4694], ["N", 0.8333, 0.5, 0.4694], ["N", 0.0, 0.8333, 0.4694], ["N", 1.0, 0.3333, 0.4694], ["Ga", 0.1667, 0.6667, 0.428], ["Ga", 0.3333, 1.0, 0.428], ["Ga", 0.1667, 0.1667, 0.428], ["Ga", 0.3333, 0.5, 0.428], ["Ga", 0.5, 0.8333, 0.428], ["Ga", 0.5, 0.3333, 0.428], ["Ga", 0.6667, 0.6667, 0.428], ["Ga", 0.8333, 1.0, 0.428], ["Ga", 0.6667, 0.1667, 0.428], ["Ga", 0.8333, 0.5, 0.428], ["Ga", 0.0, 0.8333, 0.428], ["Ga", 1.0, 0.3333, 0.428], ["N", 0.0, 0.5, 0.4145], ["N", 0.1667, 0.8333, 0.4145], ["N", 0.0, 0.0, 0.4145], ["N", 0.1667, 0.3333, 0.4145], ["N", 0.3333, 0.6667, 0.4145], ["N", 0.3333, 0.1667, 0.4145], ["N", 0.5, 0.5, 0.4145], ["N", 0.6667, 0.8333, 0.4145], ["N", 0.5, 0.0, 0.4145], ["N", 0.6667, 0.3333, 0.4145], ["N", 0.8333, 0.6667, 0.4145], ["N", 0.8333, 0.1667, 0.4145], ["Ga", 0.0, 0.5, 0.3732], ["Ga", 0.1667, 0.8333, 0.3732], ["Ga", 0.0, 0.0, 0.3732], ["Ga", 0.1667, 0.3333, 0.3732], ["Ga", 0.3333, 0.6667, 0.3732], ["Ga", 0.3333, 0.1667, 0.3732], ["Ga", 0.5, 0.5, 0.3732], ["Ga", 0.6667, 0.8333, 0.3732], ["Ga", 0.5, 0.0, 0.3732], ["Ga", 0.6667, 0.3333, 0.3732], ["Ga", 0.8333, 0.6667, 0.3732], ["Ga", 0.8333, 0.1667, 0.3732], ["N", 0.1667, 0.6667, 0.3597], ["N", 0.3333, 1.0, 0.3597], ["N", 0.1667, 0.1667, 0.3597], ["N", 0.3333, 0.5, 0.3597], ["N", 0.5, 0.8333, 0.3597], ["N", 0.5, 0.3333, 0.3597], ["N", 0.6667, 0.6667, 0.3597], ["N", 0.8333, 1.0, 0.3597], ["N", 0.6667, 0.1667, 0.3597], ["N", 0.8333, 0.5, 0.3597], ["N", 0.0, 0.8333, 0.3597], ["N", 1.0, 0.3333, 0.3597], ["H", 0.3333, 1.0, 0.3381], ["H", 0.1667, 0.1667, 0.3381], ["H", 0.3333, 0.5, 0.3381], ["H", 0.5, 0.8333, 0.3381], ["H", 0.6667, 0.6667, 0.3381], ["H", 0.6667, 0.1667, 0.3381], ["H", 0.8333, 0.5, 0.3381], ["H", 0.0, 0.8333, 0.3381], ["H", 1.0, 0.3333, 0.3381], ["Ga", 0.9956, 0.4938, 0.003], ["Ga", 0.1672, 0.8387, 0.0015], ["Ga", 0.9953, 0.998, 0.0006], ["Ga", 0.1657, 0.3317, 0.0014], ["Ga", 0.3224, 0.6652, 0.9987], ["Ga", 0.3316, 0.1677, 0.999], ["Ga", 0.4939, 0.4979, 0.0008], ["Ga", 0.6646, 0.8313, 0.0002], ["Ga", 0.5001, 0.9995, 0.9991], ["Ga", 0.6646, 0.3347, 0.9995], ["Ga", 0.8396, 0.6666, 0.9985], ["Ga", 0.8342, 0.1675, 0.0004], ["N", 0.1603, 0.6669, 0.0143], ["N", 0.3366, 0.0044, 0.0135], ["N", 0.1652, 0.1639, 0.0134], ["N", 0.3299, 0.5025, 0.0137], ["N", 0.4958, 0.8305, 0.0126], ["N", 0.4966, 0.3322, 0.0137], ["N", 0.6675, 0.6645, 0.012], ["N", 0.829, 0.9986, 0.014], ["N", 0.667, 0.168, 0.0127], ["N", 0.8297, 0.4975, 0.014], ["N", 0.9971, 0.8336, 0.0142], ["N", 0.9996, 0.3295, 0.0151], ["Ga", 0.1665, 0.667, 0.0551], ["Ga", 0.3344, 0.0012, 0.0547], ["Ga", 0.1669, 0.166, 0.0547], ["Ga", 0.3331, 0.5009, 0.0548], ["Ga", 0.4993, 0.833, 0.0542], ["Ga", 0.4995, 0.3328, 0.0547], ["Ga", 0.6675, 0.6665, 0.0541], ["Ga", 0.8329, 0.9999, 0.0549], ["Ga", 0.6668, 0.167, 0.0543], ["Ga", 0.8323, 0.4998, 0.0549], ["Ga", 0.9992, 0.8329, 0.0549], ["Ga", 0.9999, 0.3323, 0.0557], ["N", 0.0, 0.5, 0.0684], ["N", 0.1667, 0.8333, 0.0684], ["N", 0.0, 0.0, 0.0684], ["N", 0.1667, 0.3333, 0.0684], ["N", 0.3333, 0.6667, 0.0684], ["N", 0.3333, 0.1667, 0.0684], ["N", 0.5, 0.5, 0.0684], ["N", 0.6667, 0.8333, 0.0684], ["N", 0.5, 0.0, 0.0684], ["N", 0.6667, 0.3333, 0.0684], ["N", 0.8333, 0.6667, 0.0684], ["N", 0.8333, 0.1667, 0.0684], ["Ga", 0.0, 0.5, 0.1097], ["Ga", 0.1667, 0.8333, 0.1097], ["Ga", 0.0, 0.0, 0.1097], ["Ga", 0.1667, 0.3333, 0.1097], ["Ga", 0.3333, 0.6667, 0.1097], ["Ga", 0.3333, 0.1667, 0.1097], ["Ga", 0.5, 0.5, 0.1097], ["Ga", 0.6667, 0.8333, 0.1097], ["Ga", 0.5, 0.0, 0.1097], ["Ga", 0.6667, 0.3333, 0.1097], ["Ga", 0.8333, 0.6667, 0.1097], ["Ga", 0.8333, 0.1667, 0.1097], ["N", 0.1667, 0.6667, 0.1232], ["N", 0.3333, 1.0, 0.1232], ["N", 0.1667, 0.1667, 0.1232], ["N", 0.3333, 0.5, 0.1232], ["N", 0.5, 0.8333, 0.1232], ["N", 0.5, 0.3333, 0.1232], ["N", 0.6667, 0.6667, 0.1232], ["N", 0.8333, 1.0, 0.1232], ["N", 0.6667, 0.1667, 0.1232], ["N", 0.8333, 0.5, 0.1232], ["N", 0.0, 0.8333, 0.1232], ["N", 1.0, 0.3333, 0.1232], ["Ga", 0.1667, 0.6667, 0.1646], ["Ga", 0.3333, 1.0, 0.1646], ["Ga", 0.1667, 0.1667, 0.1646], ["Ga", 0.3333, 0.5, 0.1646], ["Ga", 0.5, 0.8333, 0.1646], ["Ga", 0.5, 0.3333, 0.1646], ["Ga", 0.6667, 0.6667, 0.1646], ["Ga", 0.8333, 1.0, 0.1646], ["Ga", 0.6667, 0.1667, 0.1646], ["Ga", 0.8333, 0.5, 0.1646], ["Ga", 0.0, 0.8333, 0.1646], ["Ga", 1.0, 0.3333, 0.1646], ["N", 0.0, 0.5, 0.1781], ["N", 0.1667, 0.8333, 0.1781], ["N", 0.0, 0.0, 0.1781], ["N", 0.1667, 0.3333, 0.1781], ["N", 0.3333, 0.6667, 0.1781], ["N", 0.3333, 0.1667, 0.1781], ["N", 0.5, 0.5, 0.1781], ["N", 0.6667, 0.8333, 0.1781], ["N", 0.5, 0.0, 0.1781], ["N", 0.6667, 0.3333, 0.1781], ["N", 0.8333, 0.6667, 0.1781], ["N", 0.8333, 0.1667, 0.1781], ["Ga", 0.0, 0.5, 0.2194], ["Ga", 0.1667, 0.8333, 0.2194], ["Ga", 0.0, 0.0, 0.2194], ["Ga", 0.1667, 0.3333, 0.2194], ["Ga", 0.3333, 0.6667, 0.2194], ["Ga", 0.3333, 0.1667, 0.2194], ["Ga", 0.5, 0.5, 0.2194], ["Ga", 0.6667, 0.8333, 0.2194], ["Ga", 0.5, 0.0, 0.2194], ["Ga", 0.6667, 0.3333, 0.2194], ["Ga", 0.8333, 0.6667, 0.2194], ["Ga", 0.8333, 0.1667, 0.2194], ["N", 0.1667, 0.6667, 0.2329], ["N", 0.3333, 1.0, 0.2329], ["N", 0.1667, 0.1667, 0.2329], ["N", 0.3333, 0.5, 0.2329], ["N", 0.5, 0.8333, 0.2329], ["N", 0.5, 0.3333, 0.2329], ["N", 0.6667, 0.6667, 0.2329], ["N", 0.8333, 1.0, 0.2329], ["N", 0.6667, 0.1667, 0.2329], ["N", 0.8333, 0.5, 0.2329], ["N", 0.0, 0.8333, 0.2329], ["N", 1.0, 0.3333, 0.2329], ["H", 0.3333, 1.0, 0.2545], ["H", 0.1667, 0.1667, 0.2545], ["H", 0.3333, 0.5, 0.2545], ["H", 0.5, 0.8333, 0.2545], ["H", 0.6667, 0.6667, 0.2545], ["H", 0.6667, 0.1667, 0.2545], ["H", 0.8333, 0.5, 0.2545], ["H", 0.0, 0.8333, 0.2545], ["H", 1.0, 0.3333, 0.2545], ["O", 0.5157, 0.6173, 0.9129], ["Hf", 0.0382, 0.1478, 0.8772], ["O", 0.4061, 0.1278, 0.857], ["Y", 0.1591, 0.5299, 0.7722], ["O", 0.4729, 0.4823, 0.9619], ["O", 0.0928, 0.3468, 0.8603], ["O", 0.6815, 0.5363, 0.6898], ["O", 0.7045, 0.1804, 0.683], ["O", 0.7365, 0.6055, 0.8934], ["O", 0.1515, 0.3183, 0.6294], ["Hf", 0.8744, 0.6046, 0.7199], ["O", 0.2218, 0.4384, 0.914], ["O", 0.8039, 0.202, 0.7995], ["O", 0.3669, 0.5692, 0.859], ["O", 0.2164, 0.2045, 0.855], ["O", 0.0262, 0.33, 0.745], ["Y", 0.2894, 0.4554, 0.6571], ["O", 0.3424, 0.1829, 0.6313], ["O", 0.836, 0.1694, 0.6305], ["O", 0.8937, 0.728, 0.755], ["O", 0.5405, 0.9852, 0.8602], ["Hf", 0.8999, 0.1566, 0.7675], ["Y", 0.0715, 0.6647, 0.9409], ["O", 0.1886, 0.8591, 0.8511], ["Hf", 0.322, 0.3506, 0.9331], ["O", 0.0298, 0.495, 0.9097], ["Y", 0.6632, 0.5345, 0.9373], ["Hf", 0.3439, 0.8882, 0.774], ["Hf", 0.5007, 0.1633, 0.9384], ["Hf", 0.0247, 0.3487, 0.9374], ["O", 0.3614, 0.7422, 0.753], ["O", 0.3588, 0.5544, 0.7941], ["Hf", 0.3923, 0.1835, 0.7741], ["O", 0.1846, 0.723, 0.7942], ["Hf", 0.9319, 0.3384, 0.8316], ["O", 0.8865, 0.9796, 0.7882], ["Hf", 0.5591, 0.3014, 0.8723], ["O", 0.9064, 0.5001, 0.8057], ["O", 0.0296, 0.5771, 0.7385], ["O", 0.8593, 0.6499, 0.9598], ["O", 0.6679, 0.8414, 0.9606], ["O", 0.5181, 0.8939, 0.7954], ["Y", 0.016, 0.6825, 0.6552], ["Y", 0.2736, 0.3861, 0.8272], ["O", 0.53, 0.443, 0.8523], ["O", 0.633, 0.2125, 0.904], ["O", 0.6551, 0.9568, 0.9114], ["O", 0.9905, 0.4669, 0.9645], ["Hf", 0.192, 0.2916, 0.7239], ["O", 0.0948, 0.3208, 0.6906], ["O", 0.1694, 0.1808, 0.9114], ["O", 0.6765, 0.3201, 0.6329], ["O", 0.9758, 0.9921, 0.9617], ["O", 0.9811, 0.4896, 0.6319], ["Hf", 0.0249, 0.9267, 0.7639], ["Hf", 0.8242, 0.0014, 0.9381], ["O", 0.7462, 0.0839, 0.7415], ["Hf", 0.526, 0.3841, 0.7137], ["O", 0.3114, 0.7448, 0.8971], ["O", 0.7186, 0.2776, 0.8518], ["O", 0.0777, 0.353, 0.8039], ["Hf", 0.3512, 0.9242, 0.8775], ["Hf", 0.8329, 0.3113, 0.6526], ["O", 0.1762, 0.8384, 0.6322], ["O", 0.5173, 0.6674, 0.6803], ["O", 0.4866, 0.3368, 0.9115], ["Hf", 0.5996, 0.086, 0.7177], ["O", 0.5039, 0.4989, 0.6329], ["Hf", 0.5238, 0.7209, 0.7807], ["O", 0.0477, 0.7907, 0.9062], ["Hf", 0.8414, 0.8469, 0.8221], ["Hf", 0.5603, 0.6163, 0.8724], ["O", 0.6881, 0.4525, 0.7428], ["Hf", 0.19, 0.5408, 0.8815], ["Y", 0.1334, 0.9884, 0.933], ["O", 0.294, 0.6751, 0.9607], ["O", 0.4915, 0.0795, 0.7553], ["Y", 0.7281, 0.5133, 0.7868], ["O", 0.5653, 0.2993, 0.7967], ["O", 0.5606, 0.6818, 0.7422], ["O", 0.0657, 0.5531, 0.8497], ["O", 0.5077, 0.0137, 0.96], ["O", 0.265, 0.497, 0.7328], ["O", 0.6399, 0.3362, 0.9605], ["O", 0.4996, 0.0033, 0.6316], ["Hf", 0.658, 0.6402, 0.6548], ["O", 0.9685, 0.7555, 0.6941], ["O", 0.9171, 0.9475, 0.9056], ["Y", 0.4899, 0.8282, 0.6532], ["O", 0.0011, 0.9696, 0.8532], ["O", 0.244, 0.6233, 0.6879], ["O", 0.4919, 0.8943, 0.7016], ["O", 0.3735, 0.3083, 0.7462], ["O", 0.0447, 0.8817, 0.8055], ["O", 0.3389, 0.6497, 0.6313], ["Y", 0.5889, 0.1087, 0.8165], ["Hf", 0.4227, 0.6878, 0.7155], ["O", 0.222, 0.9739, 0.7584], ["O", 0.4998, 0.2023, 0.7031], ["O", 0.1666, 0.3256, 0.9622], ["O", 0.2529, 0.1911, 0.801], ["O", 0.165, 0.8596, 0.9635], ["O", 0.3527, 0.3599, 0.6941], ["O", 0.9117, 0.1866, 0.9083], ["O", 0.6627, 0.8091, 0.6336], ["O", 0.8613, 0.1734, 0.9611], ["O", 0.677, 0.6916, 0.8002], ["Hf", 0.9019, 0.7851, 0.8818], ["O", 0.8297, 0.6682, 0.6328], ["Y", 0.4725, 0.7741, 0.9337], ["Hf", 0.0466, 0.6872, 0.8246], ["Hf", 0.0758, 0.4777, 0.7078], ["O", 0.3316, 0.1767, 0.9582], ["O", 0.3422, 0.0182, 0.9119], ["O", 0.7191, 0.7976, 0.8578], ["Y", 0.4838, 0.163, 0.6546], ["Hf", 0.2127, 0.0489, 0.8325], ["O", 0.8602, 0.1359, 0.8531], ["Hf", 0.7169, 0.1104, 0.8828], ["O", 0.0525, 0.1057, 0.7445], ["O", 0.9175, 0.4769, 0.6873], ["O", 0.8787, 0.6967, 0.8406], ["O", 0.3602, 0.0241, 0.8063]]}, "structure_after_r2scan": {"lattice_angstrom": [[9.567, 5.524, 0.0], [-9.567, 5.524, 0.0], [0.0, 0.0, 47.348]], "sites_fractional": [["Ga", 0.0025, 0.4987, 0.5926], ["Ga", 0.1753, 0.8367, 0.5939], ["Ga", 0.0028, 0.0, 0.5861], ["Ga", 0.1646, 0.3319, 0.5923], ["Ga", 0.3333, 0.6623, 0.593], ["Ga", 0.3341, 0.1674, 0.5936], ["Ga", 0.4993, 0.4966, 0.593], ["Ga", 0.6679, 0.8301, 0.5938], ["Ga", 0.5012, 0.0023, 0.5924], ["Ga", 0.6692, 0.3329, 0.5929], ["Ga", 0.8342, 0.6656, 0.593], ["Ga", 0.8366, 0.1682, 0.5922], ["N", 0.1687, 0.6663, 0.5794], ["N", 0.3357, 0.0023, 0.5787], ["N", 0.1684, 0.1661, 0.5783], ["N", 0.3356, 0.4979, 0.5787], ["N", 0.5029, 0.8337, 0.58], ["N", 0.5035, 0.3338, 0.5793], ["N", 0.6676, 0.6651, 0.5795], ["N", 0.8332, 0.9976, 0.5795], ["N", 0.6686, 0.167, 0.5788], ["N", 0.8346, 0.5005, 0.5794], ["N", 0.0023, 0.8317, 0.5795], ["N", 0.0002, 0.3336, 0.5779], ["Ga", 0.167, 0.6664, 0.5383], ["Ga", 0.3337, 0.0004, 0.538], ["Ga", 0.1689, 0.1685, 0.5371], ["Ga", 0.334, 0.5001, 0.5379], ["Ga", 0.5, 0.8334, 0.5385], ["Ga", 0.5008, 0.3337, 0.5382], ["Ga", 0.6664, 0.6661, 0.5382], ["Ga", 0.8315, 0.9997, 0.5374], ["Ga", 0.6665, 0.1669, 0.5379], ["Ga", 0.8333, 0.4996, 0.5381], ["Ga", 0.0005, 0.8313, 0.5375], ["Ga", 0.0002, 0.334, 0.5376], ["N", 0.0, 0.5, 0.5242], ["N", 0.1667, 0.8333, 0.5242], ["N", 0.0, 0.0, 0.5242], ["N", 0.1667, 0.3333, 0.5242], ["N", 0.3333, 0.6667, 0.5242], ["N", 0.3333, 0.1667, 0.5242], ["N", 0.5, 0.5, 0.5242], ["N", 0.6667, 0.8333, 0.5242], ["N", 0.5, 0.0, 0.5242], ["N", 0.6667, 0.3333, 0.5242], ["N", 0.8333, 0.6667, 0.5242], ["N", 0.8333, 0.1667, 0.5242], ["Ga", 0.0, 0.5, 0.4829], ["Ga", 0.1667, 0.8333, 0.4829], ["Ga", 0.0, 0.0, 0.4829], ["Ga", 0.1667, 0.3333, 0.4829], ["Ga", 0.3333, 0.6667, 0.4829], ["Ga", 0.3333, 0.1667, 0.4829], ["Ga", 0.5, 0.5, 0.4829], ["Ga", 0.6667, 0.8333, 0.4829], ["Ga", 0.5, 0.0, 0.4829], ["Ga", 0.6667, 0.3333, 0.4829], ["Ga", 0.8333, 0.6667, 0.4829], ["Ga", 0.8333, 0.1667, 0.4829], ["N", 0.1667, 0.6667, 0.4694], ["N", 0.3333, 1.0, 0.4694], ["N", 0.1667, 0.1667, 0.4694], ["N", 0.3333, 0.5, 0.4694], ["N", 0.5, 0.8333, 0.4694], ["N", 0.5, 0.3333, 0.4694], ["N", 0.6667, 0.6667, 0.4694], ["N", 0.8333, 1.0, 0.4694], ["N", 0.6667, 0.1667, 0.4694], ["N", 0.8333, 0.5, 0.4694], ["N", 0.0, 0.8333, 0.4694], ["N", 1.0, 0.3333, 0.4694], ["Ga", 0.1667, 0.6667, 0.428], ["Ga", 0.3333, 1.0, 0.428], ["Ga", 0.1667, 0.1667, 0.428], ["Ga", 0.3333, 0.5, 0.428], ["Ga", 0.5, 0.8333, 0.428], ["Ga", 0.5, 0.3333, 0.428], ["Ga", 0.6667, 0.6667, 0.428], ["Ga", 0.8333, 1.0, 0.428], ["Ga", 0.6667, 0.1667, 0.428], ["Ga", 0.8333, 0.5, 0.428], ["Ga", 0.0, 0.8333, 0.428], ["Ga", 1.0, 0.3333, 0.428], ["N", 0.0, 0.5, 0.4145], ["N", 0.1667, 0.8333, 0.4145], ["N", 0.0, 0.0, 0.4145], ["N", 0.1667, 0.3333, 0.4145], ["N", 0.3333, 0.6667, 0.4145], ["N", 0.3333, 0.1667, 0.4145], ["N", 0.5, 0.5, 0.4145], ["N", 0.6667, 0.8333, 0.4145], ["N", 0.5, 0.0, 0.4145], ["N", 0.6667, 0.3333, 0.4145], ["N", 0.8333, 0.6667, 0.4145], ["N", 0.8333, 0.1667, 0.4145], ["Ga", 0.0, 0.5, 0.3732], ["Ga", 0.1667, 0.8333, 0.3732], ["Ga", 0.0, 0.0, 0.3732], ["Ga", 0.1667, 0.3333, 0.3732], ["Ga", 0.3333, 0.6667, 0.3732], ["Ga", 0.3333, 0.1667, 0.3732], ["Ga", 0.5, 0.5, 0.3732], ["Ga", 0.6667, 0.8333, 0.3732], ["Ga", 0.5, 0.0, 0.3732], ["Ga", 0.6667, 0.3333, 0.3732], ["Ga", 0.8333, 0.6667, 0.3732], ["Ga", 0.8333, 0.1667, 0.3732], ["N", 0.1667, 0.6667, 0.3597], ["N", 0.3333, 1.0, 0.3597], ["N", 0.1667, 0.1667, 0.3597], ["N", 0.3333, 0.5, 0.3597], ["N", 0.5, 0.8333, 0.3597], ["N", 0.5, 0.3333, 0.3597], ["N", 0.6667, 0.6667, 0.3597], ["N", 0.8333, 1.0, 0.3597], ["N", 0.6667, 0.1667, 0.3597], ["N", 0.8333, 0.5, 0.3597], ["N", 0.0, 0.8333, 0.3597], ["N", 1.0, 0.3333, 0.3597], ["H", 0.3333, 1.0, 0.3381], ["H", 0.1667, 0.1667, 0.3381], ["H", 0.3333, 0.5, 0.3381], ["H", 0.5, 0.8333, 0.3381], ["H", 0.6667, 0.6667, 0.3381], ["H", 0.6667, 0.1667, 0.3381], ["H", 0.8333, 0.5, 0.3381], ["H", 0.0, 0.8333, 0.3381], ["H", 1.0, 0.3333, 0.3381], ["Ga", 0.9964, 0.4951, 0.003], ["Ga", 0.1682, 0.8404, 0.0013], ["Ga", 0.9961, 0.9993, 0.0005], ["Ga", 0.1664, 0.3327, 0.0015], ["Ga", 0.3234, 0.6667, 0.9985], ["Ga", 0.3326, 0.1689, 0.9991], ["Ga", 0.4945, 0.4991, 0.0008], ["Ga", 0.6658, 0.833, 0.0], ["Ga", 0.5011, 0.0015, 0.999], ["Ga", 0.6654, 0.3366, 0.9994], ["Ga", 0.8402, 0.6679, 0.9986], ["Ga", 0.8352, 0.1692, 0.0003], ["N", 0.1612, 0.6685, 0.0142], ["N", 0.3376, 0.0058, 0.0135], ["N", 0.166, 0.165, 0.0134], ["N", 0.3304, 0.5036, 0.0136], ["N", 0.4969, 0.8322, 0.0124], ["N", 0.4972, 0.3336, 0.0137], ["N", 0.6683, 0.6659, 0.012], ["N", 0.8301, 0.0002, 0.0139], ["N", 0.6681, 0.1698, 0.0126], ["N", 0.8307, 0.4989, 0.014], ["N", 0.9981, 0.8351, 0.0141], ["N", 0.0006, 0.3308, 0.0151], ["Ga", 0.1666, 0.6673, 0.055], ["Ga", 0.3345, 0.0014, 0.0547], ["Ga", 0.1669, 0.1661, 0.0548], ["Ga", 0.333, 0.5011, 0.0548], ["Ga", 0.4993, 0.8332, 0.0541], ["Ga", 0.4995, 0.3329, 0.0547], ["Ga", 0.6676, 0.6667, 0.0541], ["Ga", 0.8329, 0.0001, 0.0549], ["Ga", 0.6669, 0.1673, 0.0543], ["Ga", 0.8323, 0.5, 0.0549], ["Ga", 0.9993, 0.8331, 0.0549], ["Ga", 1.0, 0.3325, 0.0556], ["N", 0.0, 0.5, 0.0684], ["N", 0.1667, 0.8333, 0.0684], ["N", 0.0, 0.0, 0.0684], ["N", 0.1667, 0.3333, 0.0684], ["N", 0.3333, 0.6667, 0.0684], ["N", 0.3333, 0.1667, 0.0684], ["N", 0.5, 0.5, 0.0684], ["N", 0.6667, 0.8333, 0.0684], ["N", 0.5, 0.0, 0.0684], ["N", 0.6667, 0.3333, 0.0684], ["N", 0.8333, 0.6667, 0.0684], ["N", 0.8333, 0.1667, 0.0684], ["Ga", 0.0, 0.5, 0.1097], ["Ga", 0.1667, 0.8333, 0.1097], ["Ga", 0.0, 0.0, 0.1097], ["Ga", 0.1667, 0.3333, 0.1097], ["Ga", 0.3333, 0.6667, 0.1097], ["Ga", 0.3333, 0.1667, 0.1097], ["Ga", 0.5, 0.5, 0.1097], ["Ga", 0.6667, 0.8333, 0.1097], ["Ga", 0.5, 0.0, 0.1097], ["Ga", 0.6667, 0.3333, 0.1097], ["Ga", 0.8333, 0.6667, 0.1097], ["Ga", 0.8333, 0.1667, 0.1097], ["N", 0.1667, 0.6667, 0.1232], ["N", 0.3333, 1.0, 0.1232], ["N", 0.1667, 0.1667, 0.1232], ["N", 0.3333, 0.5, 0.1232], ["N", 0.5, 0.8333, 0.1232], ["N", 0.5, 0.3333, 0.1232], ["N", 0.6667, 0.6667, 0.1232], ["N", 0.8333, 1.0, 0.1232], ["N", 0.6667, 0.1667, 0.1232], ["N", 0.8333, 0.5, 0.1232], ["N", 0.0, 0.8333, 0.1232], ["N", 1.0, 0.3333, 0.1232], ["Ga", 0.1667, 0.6667, 0.1646], ["Ga", 0.3333, 1.0, 0.1646], ["Ga", 0.1667, 0.1667, 0.1646], ["Ga", 0.3333, 0.5, 0.1646], ["Ga", 0.5, 0.8333, 0.1646], ["Ga", 0.5, 0.3333, 0.1646], ["Ga", 0.6667, 0.6667, 0.1646], ["Ga", 0.8333, 1.0, 0.1646], ["Ga", 0.6667, 0.1667, 0.1646], ["Ga", 0.8333, 0.5, 0.1646], ["Ga", 0.0, 0.8333, 0.1646], ["Ga", 1.0, 0.3333, 0.1646], ["N", 0.0, 0.5, 0.1781], ["N", 0.1667, 0.8333, 0.1781], ["N", 0.0, 0.0, 0.1781], ["N", 0.1667, 0.3333, 0.1781], ["N", 0.3333, 0.6667, 0.1781], ["N", 0.3333, 0.1667, 0.1781], ["N", 0.5, 0.5, 0.1781], ["N", 0.6667, 0.8333, 0.1781], ["N", 0.5, 0.0, 0.1781], ["N", 0.6667, 0.3333, 0.1781], ["N", 0.8333, 0.6667, 0.1781], ["N", 0.8333, 0.1667, 0.1781], ["Ga", 0.0, 0.5, 0.2194], ["Ga", 0.1667, 0.8333, 0.2194], ["Ga", 0.0, 0.0, 0.2194], ["Ga", 0.1667, 0.3333, 0.2194], ["Ga", 0.3333, 0.6667, 0.2194], ["Ga", 0.3333, 0.1667, 0.2194], ["Ga", 0.5, 0.5, 0.2194], ["Ga", 0.6667, 0.8333, 0.2194], ["Ga", 0.5, 0.0, 0.2194], ["Ga", 0.6667, 0.3333, 0.2194], ["Ga", 0.8333, 0.6667, 0.2194], ["Ga", 0.8333, 0.1667, 0.2194], ["N", 0.1667, 0.6667, 0.2329], ["N", 0.3333, 1.0, 0.2329], ["N", 0.1667, 0.1667, 0.2329], ["N", 0.3333, 0.5, 0.2329], ["N", 0.5, 0.8333, 0.2329], ["N", 0.5, 0.3333, 0.2329], ["N", 0.6667, 0.6667, 0.2329], ["N", 0.8333, 1.0, 0.2329], ["N", 0.6667, 0.1667, 0.2329], ["N", 0.8333, 0.5, 0.2329], ["N", 0.0, 0.8333, 0.2329], ["N", 1.0, 0.3333, 0.2329], ["H", 0.3333, 1.0, 0.2545], ["H", 0.1667, 0.1667, 0.2545], ["H", 0.3333, 0.5, 0.2545], ["H", 0.5, 0.8333, 0.2545], ["H", 0.6667, 0.6667, 0.2545], ["H", 0.6667, 0.1667, 0.2545], ["H", 0.8333, 0.5, 0.2545], ["H", 0.0, 0.8333, 0.2545], ["H", 1.0, 0.3333, 0.2545], ["O", 0.5218, 0.6258, 0.9128], ["Hf", 0.0437, 0.1536, 0.8772], ["O", 0.415, 0.1377, 0.8573], ["Y", 0.1685, 0.5377, 0.7725], ["O", 0.4747, 0.4867, 0.9619], ["O", 0.0997, 0.3539, 0.8608], ["O", 0.6903, 0.5446, 0.6898], ["O", 0.7076, 0.1807, 0.6826], ["O", 0.7383, 0.6082, 0.8931], ["O", 0.1571, 0.3272, 0.6294], ["Hf", 0.8847, 0.612, 0.7205], ["O", 0.2268, 0.4433, 0.9142], ["O", 0.8141, 0.2112, 0.7995], ["O", 0.3725, 0.5772, 0.8589], ["O", 0.2215, 0.2106, 0.8551], ["O", 0.0355, 0.3369, 0.7453], ["Y", 0.2957, 0.4602, 0.6576], ["O", 0.3453, 0.1838, 0.6312], ["O", 0.8396, 0.1745, 0.6302], ["O", 0.9054, 0.7372, 0.7549], ["O", 0.5487, 0.9936, 0.8601], ["Hf", 0.9086, 0.1635, 0.7677], ["Y", 0.0686, 0.6663, 0.9411], ["O", 0.1982, 0.8671, 0.8512], ["Hf", 0.324, 0.3536, 0.9334], ["O", 0.0348, 0.5, 0.9098], ["Y", 0.6641, 0.5412, 0.9372], ["Hf", 0.3529, 0.8954, 0.7748], ["Hf", 0.5038, 0.1685, 0.9385], ["Hf", 0.0288, 0.3534, 0.9375], ["O", 0.3694, 0.7494, 0.7533], ["O", 0.3696, 0.5614, 0.794], ["Hf", 0.4013, 0.1906, 0.7745], ["O", 0.1938, 0.7298, 0.7948], ["Hf", 0.9414, 0.3471, 0.8318], ["O", 0.8959, 0.9884, 0.7883], ["Hf", 0.567, 0.3113, 0.8727], ["O", 0.9168, 0.5081, 0.8059], ["O", 0.0389, 0.5832, 0.7386], ["O", 0.8601, 0.6531, 0.9599], ["O", 0.6713, 0.8449, 0.9604], ["O", 0.5278, 0.9021, 0.7954], ["Y", 0.0193, 0.6851, 0.6553], ["Y", 0.2828, 0.3944, 0.8277], ["O", 0.5315, 0.4486, 0.8523], ["O", 0.6371, 0.2186, 0.9042], ["O", 0.6592, 0.964, 0.9115], ["O", 0.9929, 0.4698, 0.9646], ["Hf", 0.2029, 0.2988, 0.7244], ["O", 0.1051, 0.3261, 0.6911], ["O", 0.173, 0.1847, 0.9113], ["O", 0.6768, 0.3202, 0.633], ["O", 0.9788, 0.9958, 0.9617], ["O", 0.9811, 0.492, 0.6315], ["Hf", 0.034, 0.9351, 0.7644], ["Hf", 0.8274, 0.0056, 0.9382], ["O", 0.7561, 0.0923, 0.7413], ["Hf", 0.5367, 0.3934, 0.7142], ["O", 0.3202, 0.753, 0.8966], ["O", 0.7274, 0.2867, 0.8523], ["O", 0.0883, 0.3631, 0.8044], ["Hf", 0.3601, 0.9332, 0.8776], ["Hf", 0.835, 0.3145, 0.6527], ["O", 0.1769, 0.8385, 0.6317], ["O", 0.5227, 0.6726, 0.6804], ["O", 0.4894, 0.3418, 0.9117], ["Hf", 0.6065, 0.0915, 0.7179], ["O", 0.5094, 0.5032, 0.633], ["Hf", 0.5332, 0.7287, 0.7808], ["O", 0.0496, 0.7938, 0.9061], ["Hf", 0.8498, 0.8555, 0.8223], ["Hf", 0.5649, 0.6235, 0.8724], ["O", 0.6986, 0.4622, 0.7432], ["Hf", 0.1967, 0.5479, 0.882], ["Y", 0.1361, 0.9913, 0.933], ["O", 0.2963, 0.6772, 0.9606], ["O", 0.4986, 0.0854, 0.7552], ["Y", 0.7376, 0.5207, 0.7875], ["O", 0.5759, 0.3064, 0.7966], ["O", 0.5691, 0.6905, 0.7422], ["O", 0.0742, 0.5615, 0.8503], ["O", 0.5094, 0.0178, 0.9599], ["O", 0.2736, 0.5038, 0.733], ["O", 0.6417, 0.3413, 0.9605], ["O", 0.5007, 0.0053, 0.6315], ["Hf", 0.662, 0.6448, 0.6549], ["O", 0.979, 0.7609, 0.6943], ["O", 0.9196, 0.9512, 0.9057], ["Y", 0.4952, 0.8331, 0.6536], ["O", 0.008, 0.9753, 0.8536], ["O", 0.2506, 0.6271, 0.6881], ["O", 0.4979, 0.9005, 0.7017], ["O", 0.384, 0.3162, 0.7465], ["O", 0.0528, 0.8895, 0.8059], ["O", 0.3456, 0.6548, 0.6313], ["Y", 0.5989, 0.117, 0.817], ["Hf", 0.4291, 0.6946, 0.7159], ["O", 0.2306, 0.9812, 0.759], ["O", 0.5114, 0.2122, 0.7034], ["O", 0.1683, 0.3274, 0.9623], ["O", 0.2613, 0.1979, 0.8012], ["O", 0.167, 0.8618, 0.9633], ["O", 0.3624, 0.3656, 0.6943], ["O", 0.9166, 0.1919, 0.9084], ["O", 0.6658, 0.8122, 0.6333], ["O", 0.8637, 0.1769, 0.9611], ["O", 0.6873, 0.7006, 0.7999], ["Hf", 0.9043, 0.7895, 0.8819], ["O", 0.8324, 0.6713, 0.6327], ["Y", 0.4751, 0.7805, 0.9338], ["Hf", 0.0558, 0.6947, 0.8251], ["Hf", 0.0824, 0.4808, 0.7081], ["O", 0.3334, 0.1794, 0.9583], ["O", 0.346, 0.0242, 0.9119], ["O", 0.7245, 0.8032, 0.8576], ["Y", 0.4839, 0.1633, 0.6553], ["Hf", 0.221, 0.0565, 0.8328], ["O", 0.8661, 0.1419, 0.8532], ["Hf", 0.7236, 0.1187, 0.8831], ["O", 0.062, 0.1134, 0.7447], ["O", 0.9231, 0.4787, 0.6875], ["O", 0.8869, 0.7039, 0.8406], ["O", 0.3707, 0.0333, 0.8067]]}, "definitions": "The barrier for holes is the channel's valence edge less the insulator's, and that for electrons is the insulator's conduction edge less the channel's. By our own rule, the glass's valence edge passes over one filled level for every 20 anions, which in oxides usually puts it 0.2 to 0.7 eV under the highest, and with nitrogen can put it further. Its conduction edge passes over up to as many empty levels that are spread over fewer than ten atoms.", "run_times": ["r²SCAN and HSE06 on the channel's crystal (4 atoms): 11 s on 16 vCPUs (Intel Xeon).", "melt, quench and vibrations of the glass with PET-MAD, 6 runs (97 atoms): 1,533 to 2,542 s each on 4 vCPUs (AMD EPYC).", "r²SCAN relaxation of the glass in the DFT code, 6 runs (97 atoms): 140 to 791 s each on 16 vCPUs (AMD EPYC, Intel Xeon).", "levels of the glass in the DFT code, once with HSE06 and twice with dielectric-dependent PBE0, 6 runs (97 atoms): 467 to 721 s each on 16 vCPUs (AMD EPYC, Intel Xeon).", "melt and quench of the insulator on the channel with PET-MAD, 10 runs (291 atoms): 1,187 to 2,361 s each on 16 vCPUs (AMD EPYC, Intel Xeon).", "r²SCAN relaxation of the stack in the DFT code, 10 runs (381 atoms): 486 to 1,016 s each on 16 vCPUs (AMD EPYC, Intel Xeon)."]}